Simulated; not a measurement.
{"formula": "CaO", "space_group": "Fm-3m", "property": "the electronic and static permittivities, Born charges and optical vibrations at Γ", "method": {"name": "the dielectric response, starting from the crystal as relaxed in PBEsol", "program": "our DFT code", "run_in": "PBEsol", "as_run": ["Our DFT code calculated the response to a field and the vibrations at Γ by perturbation theory in PBEsol, for the relaxed crystal."], "by_quantity": ["birefringence: PBEsol, of the electrons alone, at long wavelengths; in size", "refractive index: PBEsol, of the electrons alone, at long wavelengths"], "in_general": "Perturbation theory gives the electronic permittivity and, except in most magnets, the Born charges. Where it can't take the ground state's functional, another stands in. Harmonic vibrations give the ions' part. Against measurements, r²SCAN's electronic permittivity was typically 5% off (HSE06's 2%), at worst 31% high or 66% low, and the top frequency 3%. Across 120 crystals, r²SCAN's static permittivity was typically 4% off below 20, and 21% above. Our DFT code gives the electrons' response and force constants. A repeat uses VASP. Our own scripts take slopes where runs give only forces or Berry phases, impose symmetry and sum rules, find the modes, and apply Gonze and Lee's formulas."}, "notes": ["Our DFT code calculated the response to a field and the vibrations at Γ by perturbation theory in PBEsol, for the relaxed crystal."], "structure": {"cell": {"a": 4.767}, "sites": [["Ca", "4a", 0, 0, 0], ["O", "4b", 0.5, 0.5, 0.5]], "relaxed_in": "PBEsol", "starting_structure": "a measured one from the Crystallography Open Database"}, "values": {"electronic_permittivity": 3.86, "static_permittivity": 15.7, "refractive_index": 1.964, "birefringence": 0, "lowest_optical_vibration_at_Γ_in_cm⁻¹": 273, "highest_vibration_at_Γ_without_the_longitudinal_shift_in_cm⁻¹": 273, "highest_vibration_at_Γ_with_the_longitudinal_shift_in_cm⁻¹": 551}, "notes_on_the_results": {"notes": ["Electronic permittivity ε∞, with the ions held: 3.86. Well below the gap and above the vibrations, the mean gives a refractive index of 1.964.", "Born charges in e, as means over directions: Ca +2.36, O −2.36.", "Static permittivity, with the ions free and the cell held: 15.7. The ions' part comes from the vibration at 273 cm⁻¹, whose kinetic energy is 71% O and 29% Ca.", "Optical vibrations at Γ, without the longitudinal shift, in cm⁻¹: 273* (×3). Those marked * are infrared-active. With the field that a long polar wave brings, the highest frequency in any direction is 551 cm⁻¹."]}, "run_times": {"this_calculation": ["Our DFT code, PBEsol DFPT Γ-point phonons, permittivity and Born charges with their ground state (2 atoms, 7×7×7 k-mesh, 8×8×8 k-mesh for the field's response in a reduced basis): 4 s on 4 vCPUs (Intel Xeon)."]}}